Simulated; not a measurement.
{"fragment": "RuCl4", "formula": "RuCl4", "covered_by": "B*, 24 in the cell, or 23.6 a nm²", "face": "Ru(0001)", "about": "Part of a network of reactions for the thermal atomic layer deposition of Ru on itself. The slab was cut from the crystal at rev-vdW-DF2's lattice (a = 2.711, c = 4.276 Å), and is 6.4 Å thick, with its lowest 50% of atoms held. In rev-vdW-DF2's tests of this slab with Cl, CO and an adatom, a finer k-mesh than the energies' moved an energy of adsorption by up to 0.01 eV (0.5%), a wider cell (where the site was the same) by 0.01 eV (0.6%), and more held layers by 0.07 eV (3.3%), where the percentages are of those energies' mean size.", "method": "Plane-wave PAW DFT in our DFT code. rev-vdW-DF2 made the structures and vibrations, from starts that learned potentials proposed, and r²SCAN+rVV10, optB88-vdW and RPBE are single points on those structures. optB88-vdW is close kin to rev-vdW-DF2, so their agreement shows little. RPBE has no dispersion, so it binds large fragments too weakly, to the slab and to each other. A star marks what is adsorbed. Energies are electronic, with no zero-point energy unless they say so. PET-MAD ran with D3 dispersion. The slab is Ru64, with its lowest 32 atoms held, in a cell of 1.02 nm² by 25 Å, with a dipole correction. Its k-mesh is 2×2 shifted for structures and 3×3 shifted for energies, which are extrapolated from a Gaussian smearing of 0.2 eV. Each energy had a search for lower electronic states. rev-vdW-DF2's also tested for a magnet, and the other methods have spin only where it found one. In a bond or a structure the slab's atoms are marked (s) and the layer's (l), and z is from the slab's highest atom under the layer alone. Atoms count as bonded within 1.22 times the sum of their covalent radii plus 0.1 Å, and hollows of different stacking aren't told apart. Wavenumbers are with the slab held still, so by the reduced mass the stretch of a bond to one of its atoms is too low, by up to about half where that atom is much the lighter. The layer is held still too, so the stretch of a heavy atom's bond to one of its light atoms can be several times too low. The layer serves as the surface. Its atoms stay near their places in the lowest arrangement found in which all touch the slab, and none of the slab's moves by over about 1.8 Å. Each energy is taken against that layer alone. Whatever the equation names is added to the whole layer. Whether such a layer would form, or last at a process's temperature, isn't tested here.", "the_layer_alone_in_rev-vdW-DF2": {"copies_by_their_bonds": {"B to 3 Ru": 14, "B to 2 Ru": 7, "B to 1 Ru": 3}, "contacts_of_bonding_length_between_copies": {"B–B": 40}}, "known_errors": ["Against 9 binding energies of H, O and small molecules on Ru, Rh and Ir, derived from measurements, the mean absolute error was 0.33 eV (29% of the mean size) in rev-vdW-DF2, 0.49 (43%) in r²SCAN+rVV10, 0.33 (29%) in optB88-vdW and 0.29 (25%) in RPBE. In rev-vdW-DF2, all of them were too strong. RPBE's error is mostly that of NH₃ and two alkanes, which it binds too weakly or not at all. In rev-vdW-DF2, 7 differences between them of over 0.2 eV (0.61 on average) were 25% off, and 100% had the right sign. So rev-vdW-DF2 missed our pass mark (0.2 eV and 25%, with differences under 50% off and 85% right in sign). Trends between faces are barely tested. No measured case had a halogen, a precursor or a large ligand, or was on Mo or a compound.", "In all 26 whole reactions that were checked against tabulated enthalpies (of metal halides, carbonyls and RuO₄), all four methods put the way from the gaseous precursor to the film too far uphill, by a mean 1.6 to 1.9 eV a molecule (47% to 57% of the mean size). Their spread doesn't show this error, and how it's shared among the steps is unknown.", "That check is of clean faces. Among spectators only two values were checked, water's binding among O on Ru and CO's barrier to burning among O on Rh (with 0.44 of a layer, against the measured 0.5), and the mean absolute error was 0.18 eV (20% of the mean size) in rev-vdW-DF2, 0.33 (37%) in r²SCAN+rVV10, 0.18 (21%) in optB88-vdW and 0.27 (30%) in RPBE. These are too few for a pass.", "A lower arrangement may exist. A fragment that is no step's reactant has seldom had such a start.", "Of 161 random states and tops on covered faces, a search twice as long from another seed found one lower by over 0.1 eV for 29 (18%), by 1.12 eV at most, and only a higher one for 25. It found one for 1 of the 2 that had none.", "In 14 random cases with no spin in the narrower cells, VASP's r²SCAN+rVV10 gave the saddles' heights over their two ends within 0.008 eV of this program's on average (1.0% of their mean size), and 0.04 eV at worst."], "search": "The learned potential PET-MAD relaxed 112 starts, and then 96 changes to the lowest. The starts brought the free molecule down onto the layer, and as that could bond its centre to the surface, 72 more were docked. Another learned potential relaxed the lowest again, with more starts. DFT relaxed 6 of the proposed structures.", "reaction": "RuCl4(g) → RuCl4*", "its_energy_eV": {"covered": {"rev-vdW-DF2": -4.62, "r²SCAN+rVV10": -4.77, "optB88-vdW": -4.44, "RPBE": -2.76, "range": "2.01 eV, 48% of their mean size (0.33 eV without RPBE)", "signs": "agree"}, "clean": {"rev-vdW-DF2": -6.16, "r²SCAN+rVV10": -6.74, "optB88-vdW": -6.04, "RPBE": -3.91}}, "rise_from_the_clean_face_eV": {"rev-vdW-DF2": 1.54, "r²SCAN+rVV10": 1.97, "optB88-vdW": 1.6, "RPBE": 1.15, "range": "0.82 eV, 52% of their mean size (0.43 eV without RPBE)", "signs": "agree"}, "in_rev-vdW-DF2": {"bonded": "Ru to 4 B; Cl to 1 B (×3)", "bonded_on_the_clean_face": "Ru to 3 Ru; Cl to 1 Ru (×2); Cl to 2 Ru (×2)", "bonds_to_the_slab_Å": {"Ru1–B(l)": [2.03, 2.18, 2.2, 2.43], "Cl3–B(l)": [1.91], "Cl4–B(l)": [1.89], "Cl5–B(l)": [1.77]}, "own_bonds_Å": {"Ru1–Cl2": 2.31, "Ru1–Cl3": 2.35, "Ru1–Cl4": 2.44}, "bader_charge_e": -1.61, "bader_charges_e": {"Ru1": 0.49, "Cl2": -0.46, "Cl3": -0.49, "Cl4": -0.52, "Cl5": -0.64}, "work_function_eV": {"the_layer_alone": 5.31, "with_it": 5.66}, "structure_Å": "Ru1 0.00 0.00 2.82; Cl2 -0.91 1.26 4.53; Cl3 2.09 0.93 3.34; Cl4 -2.00 -1.38 3.01; Cl5 1.10 -2.17 4.48; B(l) 1.55 -1.23 1.41; B(l) -1.46 0.92 1.46; B(l) 0.29 1.10 1.14; B(l) 0.85 -2.00 2.74; B(l) 2.96 1.04 1.64; B(l) -2.18 -2.25 1.35"}, "notes": ["Each method takes the free molecule at its own lowest spin, with 0 unpaired electrons in rev-vdW-DF2, but 4 in r²SCAN+rVV10. On the surface they all began from rev-vdW-DF2's spin, so one that favours another may bind it too weakly, by up to several tenths of an eV."], "doubts": ["Some of these results are doubtful; see the notes after them."], "notes_on_the_results": {"doubts": ["RuCl4* moves an atom of the slab or the layer by 1.35 Å, so it doesn't simply lie on the face as that was cut.", "RuCl4* is 0.46 eV higher in rev-vdW-DF2 in the lowest pose found with no bond past the usual limit.", "In rev-vdW-DF2 1 of 6 starts of RuCl4* didn't stay as they were. The lowest of those became RuCl3* + Cl*, 0.08 eV below the given state, which may be short-lived.", "On PET-MAD 47 of 112 starts of RuCl4* on the clean face broke up, so it may split as it lands. Its state is only the lowest that stayed whole."]}, "run_times": ["a search for a fragment's layers with the learned potential PET-MAD (88 atoms): 1,464 s on 16 vCPUs (AMD EPYC).", "anneals by molecular dynamics, and relaxations with a learned potential, and not DFT (88 atoms): 87 s on one shared H100.", "relaxations with a learned potential, and not DFT, 2 runs (88 to 93 atoms): 2 to 13 s each on one shared H100.", "rev-vdW-DF2 relaxation of a slab in our DFT code, 11 runs (88 to 93 atoms): 61 to 1,160 s each on 16 vCPUs (AMD EPYC, Intel Xeon).", "rev-vdW-DF2 single point on a slab in our DFT code, with a search for lower electronic states, 4 runs (88 to 93 atoms): 57 to 449 s each on 16 vCPUs (AMD EPYC, Intel Xeon).", "a search for a fragment's poses with the learned potential PET-MAD (93 atoms): 1,142 s on 16 vCPUs (AMD EPYC).", "r²SCAN+rVV10 single point on a slab in our DFT code, with a search for lower electronic states, 2 runs (88 to 93 atoms): 244 to 493 s each on 16 vCPUs (Intel Xeon).", "optB88-vdW single point on a slab in our DFT code, with a search for lower electronic states, 2 runs (88 to 93 atoms): 52 to 120 s each on 16 vCPUs (Intel Xeon).", "RPBE single point on a slab in our DFT code, with a search for lower electronic states, 2 runs (88 to 93 atoms): 64 to 123 s each on 16 vCPUs (Intel Xeon).", "rev-vdW-DF2 force constants of an adsorbate by finite differences in our DFT code (93 atoms): 905 s on 16 vCPUs (Intel Xeon)."]}